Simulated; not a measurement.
{"formula": "TmAu", "space_group": "Cmcm", "property": "Bader charges", "method": {"name": "r²SCAN, with Bader's analysis of the density", "program": "our DFT code", "known_error": "In our tests on ten compounds of lanthanides with 4f in the core, our DFT code's charge on the lanthanide was 0.03 to 0.08 e higher than VASP's, and no other element's differed by more."}, "notes": ["A Bader charge is not an oxidation state: in a salt it's usually smaller, and in an alloy it also counts how the atoms share the space.", "Our own script averages the atoms' charges, and gives any maximum of the density on a bond between two like atoms of a non-metal or metalloid to those atoms.", "Electrons between the atoms, as in an electride, count as an atom's unless the density has a maximum there.", "The values leave out spin–orbit coupling.", "The remaining notes are on the crystal's structure and ground state.", "Tm is calculated as trivalent, with its 4f electrons held in the core, so their moment and levels are left out. Its PAW file is pslibrary's, regenerated with an added f projector that was set by agreement with VASP.", "The ground state's values with spin–orbit coupling are our DFT code's without it, plus the changes that VASP finds in r²SCAN, since our DFT code can't add it with our PAW files that hold 4f electrons in the core."], "caution": "The crystal's structure or ground state is in some doubt; see the notes after the results.", "values": {"mean_charges_e": {"Tm": 1.67, "Au": -1.67}, "mean_basin_volumes_Å3": {"Tm": 15.9, "Au": 29.1}}, "structure": {"cell": {"a": 3.644, "b": 10.773, "c": 4.588}, "sites": [["Tm", "4c", 0, 0.1388, 0.25], ["Au", "4c", 0, 0.411, 0.25]], "relaxed_in": "r²SCAN", "starting_structure": "a calculated one from the Materials Project"}, "ground_state": {"method": "r²SCAN", "program": "our DFT code", "energy_above_hull_meV_per_atom": 0, "magnetic_order_without_4f_moments": "none"}, "notes_on_the_results": {"notes": ["The remaining notes are on the crystal's structure and ground state.", "Only estimates put some other structures of this formula higher, so one may still be lower. They rest partly on a stored DFT result in VASP's r²SCAN, shifted by a fit to the scale of our DFT code's r²SCAN, and partly on a structure that a learned potential relaxed, and DFT didn't."]}, "run_times": {"this_property": ["Our DFT code, r²SCAN single point with Bader charges (4 atoms, 2,400 k-points): 31 s on 4 vCPUs (AMD EPYC)."]}}